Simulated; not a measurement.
{"formula": "Zr6SnBi2", "space_group": "P-62m", "property": "Mössbauer parameters", "of": {"nucleus": "119Sn"}, "method": {"name": "r²SCAN", "program": "our DFT code", "known_error": "In our tests its isomer shifts missed 27 measured ones by 0.12 mm/s on average, and its splittings were typically a quarter off, and too large for tin(II)."}, "notes": ["The parameters are for atoms at rest. Velocities are for the γ ray of 23.87 keV. The splitting has the sign of eQVzz, for the excited level's tabulated quadrupole moment Q of −132 mb (Stone, IAEA, INDC(NDS)-0833, 2021).", "The isomer shift is against CaSnO₃ or SnO₂, from the density at the nucleus by a straight line that is fitted to the measured shifts of 27 sites. How well it ranks similar crystals hasn't been tested.", "Spin–orbit coupling is left out, which can move the gradients at and beside Sn and Bi. In our tests it moved some heavy elements' by next to nothing, and Bi's in Bi₂Se₃ by over half."], "values": {"sites": {"Sn": {"isomer_shift_mm_per_s": 1.71, "quadrupole_splitting_mm_per_s": 0.86, "Vzz_1e21_V_per_m2": -10.3, "asymmetry": 0, "Vzz_axis": "along c"}}}, "structure": {"cell": {"a": 7.765, "c": 4.088}, "sites": [["Zr", "3f", 0.4008, 0, 0], ["Zr", "3g", 0.7494, 0, 0.5], ["Sn", "1a", 0, 0, 0], ["Bi", "2d", "1/3", "2/3", 0.5]], "relaxed_in": "r²SCAN", "starting_structure": "a calculated one from the Alexandria database"}, "ground_state": {"method": "r²SCAN", "program": "our DFT code", "energy_above_hull_meV_per_atom": 9, "magnetic_order": "none"}, "repeats": [{"of": "a Mössbauer calculation", "report": ["Mössbauer parameters of ¹¹⁹Sn, by VASP in r²SCAN, for the crystal at rest and without moments. Every atom is held where it was in our DFT code's calculation of the quadrupole splitting.", "Sn: quadrupole splitting +0.91 mm/s, from Vzz = −11.0 along c and η = 0.", "Vzz is in 10²¹ V/m², and the splitting is for Q = −132 mb.", "Spin–orbit coupling is left out, which can move the gradients at and beside Sn and Bi.", "By ABINIT in r²SCAN, with every atom held where it was in our DFT code's calculation, the isomer shift of ¹¹⁹Sn is +1.73 mm/s at Sn. ABINIT freezes the core electrons, so it has a straight-line calibration of its own, which misses 27 measured sites by 0.12 mm/s on average.", "ABINIT's shift is for our DFT code's structure, and comes from a line of its own, fitted to nearly the same measured crystals. The number of sites follows from the structure, which the repeat holds, so it isn't checked."]}], "notes_on_the_results": {"notes": ["By Löwdin's projections, Sn's valence shell holds 1.28 s and 3.21 p electrons, of which the p orbital along the axis of Vzz holds 1.05 electrons, and the two across it 1.08 each on average. These counts move charge from anions to cations, so they compare only between sites with like neighbours, and to about 0.03 electron. In our tests an imbalance of under 0.2 electron followed the gradient poorly. In a few test crystals an s electron was worth about +3.6 mm/s of shift, and a p electron −0.4."]}, "run_times": {"this_property": ["Our DFT code, r²SCAN single point with electric field gradients (9 atoms, 2,420 k-points): 22 s on 16 vCPUs (AMD EPYC).", "Our DFT code, r²SCAN single point with electric field gradients (9 atoms, 1,024 k-points): 43 s on 4 vCPUs (AMD EPYC).", "Our DFT code, r²SCAN single point (9 atoms, 588 k-points): 35 s on 4 vCPUs (AMD EPYC).", "Together these used 11 vCPU-minutes."]}}